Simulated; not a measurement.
{"formula": "TlInS2", "space_group": "C2/c", "property": "electric field gradients and quadrupole couplings", "method": {"name": "r²SCAN+rVV10", "program": "dft", "known_error": "In our tests on 74 crystals, 83 quadrupole couplings of various elements lay typically 10% from the measured ones, and within 25% four times in five, though small ones can be far off."}, "notes": ["The gradients are for atoms at rest. Vzz is the tensor's principal value of largest size. A coupling is the size of eQVzz/h, for the isotope's tabulated quadrupole moment Q (Stone, IAEA, INDC(NDS)-0833, 2021). A site's number counts its element's sites in the structure's order.", "Spin–orbit coupling is left out, which can move the gradients at and beside Tl and In. In our tests it moved some heavy elements' by next to nothing, and Bi's in Bi₂Se₃ by over half.", "We haven't compared a gradient at Tl1 and Tl2 with measurement, so the known error doesn't cover it.", "The remaining notes are on the crystal's structure and ground state.", "The gap in r²SCAN+rVV10 is typically 20 to 30% too narrow, by our tests."], "caution": "Some of these results are doubtful; see the notes after them.", "values": {"sites": {"Tl1": {"Vzz_1e21_V_per_m2": -3.84, "asymmetry": 0.45}, "Tl2": {"Vzz_1e21_V_per_m2": 2.93, "asymmetry": 0.94}, "In1": {"Vzz_1e21_V_per_m2": -4.08, "asymmetry": 0.96, "Vzz_axis": "at 44° to its shortest bond (to S)", "isotope": "115In", "quadrupole_coupling_size_MHz": 76.2, "highest_NQR_line_MHz": 11.7}, "In2": {"Vzz_1e21_V_per_m2": 4.27, "asymmetry": 0.18, "Vzz_axis": "towards a neighbouring S", "isotope": "115In", "quadrupole_coupling_size_MHz": 79.7, "highest_NQR_line_MHz": 13.3}, "S1": {"Vzz_1e21_V_per_m2": -6.28, "asymmetry": 0.74, "isotope": "33S", "quadrupole_coupling_size_MHz": 10.5, "highest_NQR_line_MHz": 5.73}, "S2": {"Vzz_1e21_V_per_m2": -9.21, "asymmetry": 0.65, "isotope": "33S", "quadrupole_coupling_size_MHz": 15.4, "highest_NQR_line_MHz": 8.25}, "S3": {"Vzz_1e21_V_per_m2": -11.2, "asymmetry": 0.23, "isotope": "33S", "quadrupole_coupling_size_MHz": 18.8, "highest_NQR_line_MHz": 9.49}, "S4": {"Vzz_1e21_V_per_m2": -10.6, "asymmetry": 0.4, "isotope": "33S", "quadrupole_coupling_size_MHz": 17.8, "highest_NQR_line_MHz": 9.15}, "S5": {"Vzz_1e21_V_per_m2": -7.97, "asymmetry": 0.7, "isotope": "33S", "quadrupole_coupling_size_MHz": 13.4, "highest_NQR_line_MHz": 7.21}}}, "structure": {"cell": {"a": 10.951, "b": 10.943, "c": 15.078, "beta": 107.16}, "sites": [["Tl", "8f", 0.0676, 0.2351, 0.3817], ["Tl", "8f", 0.1907, 0.487, 0.122], ["In", "8f", 0.0863, 0.1537, 0.6522], ["In", "8f", 0.1648, 0.399, 0.8574], ["S", "4e", 0, 0.4697, 0.25], ["S", "4e", 0, 0.9831, 0.25], ["S", "8f", 0.0598, 0.2923, 0.9577], ["S", "8f", 0.1881, 0.0498, 0.5476], ["S", "8f", 0.2365, 0.2311, 0.2354]], "relaxed_in": "r²SCAN+rVV10", "starting_structure": "a calculated one from the Materials Project"}, "ground_state": {"method": "r²SCAN+rVV10", "program": "dft", "energy_above_hull_meV_per_atom": 35, "magnetic_order": "none"}, "notes_on_the_results": {"notes": ["By Löwdin's projections, In1's p orbital along the axis of Vzz holds 0.53 electrons, and the two across it 0.50 each on average; In2's p orbital along the axis of Vzz holds 0.50 electrons, and the two across it 0.53 each on average. These counts move charge from anions to cations, so they compare only between sites with like neighbours, and to about 0.03 electron. In our tests an imbalance of under 0.2 electron followed the gradient poorly.", "Where the asymmetry is near 1, Vzz's sign and axis say little.", "The remaining notes are on the crystal's structure and ground state.", "The crystal's relaxation moved far from the starting structure.", "The crystal lies 35 meV per atom above another structure of this formula, a measured one (COD 7222901) in space group P6_3/mmc."]}, "run_times": {"this_property": ["r²SCAN+rVV10 single point with electric field gradients (32 atoms, 48 k-points): 27 s on 16 vCPUs (AMD EPYC).", "r²SCAN+rVV10 single point (32 atoms, 48 k-points): 33 s on 16 vCPUs (AMD EPYC).", "Together these used 16 vCPU-minutes."]}}